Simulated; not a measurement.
{"formula": "Ni15AlSb4", "space_group": "P4/mmm", "property": "Bader charges", "method": {"name": "r²SCAN, with Bader's analysis of the density", "program": "our DFT code", "known_error": "In our tests on over 100 crystals, our DFT code's and VASP's mean charges of an element differed by 0.01 e in the median, and by about 0.3 e at most, in perchlorates, where our DFT code's match a calculation with all the electrons."}, "notes": ["Sites are numbered by element in the order of the structure's list, and are given only where an element's atoms differ by 0.05 e or more.", "A Bader charge is not an oxidation state: in a salt it's usually smaller, and in an alloy it also counts how the atoms share the space.", "Our own script averages the atoms' charges, and gives any maximum of the density on a bond between two like atoms of a non-metal or metalloid to those atoms.", "Electrons between the atoms, as in an electride, count as an atom's unless the density has a maximum there.", "The values leave out spin–orbit coupling."], "structure": {"cell": {"a": 3.667, "c": 18.209}, "sites": [["Ni", "1a", 0, 0, 0], ["Ni", "2e", 0, 0.5, 0.5], ["Ni", "2g", 0, 0, 0.1965], ["Ni", "2g", 0, 0, 0.398], ["Ni", "4i", 0, 0.5, 0.0931], ["Ni", "4i", 0, 0.5, 0.2964], ["Al", "1c", 0.5, 0.5, 0], ["Sb", "2h", 0.5, 0.5, 0.1927], ["Sb", "2h", 0.5, 0.5, 0.3979]], "relaxed_in": "r²SCAN", "starting_structure": "a calculated one from the Alexandria database"}, "values": {"mean_charges_e": {"Ni": -0.22, "Al": 1.94, "Sb": 0.33}, "charges_of_unlike_sites_e": {"Ni1": -0.46, "Ni2": -0.1, "Ni3": -0.12, "Ni4": -0.11, "Ni5": -0.43, "Ni6": -0.1}, "mean_basin_volumes_Å3": {"Ni": 11.7, "Al": 5.5, "Sb": 16.0}}, "ground_state": {"method": "r²SCAN", "program": "our DFT code", "energy_above_hull_meV_per_atom": 28, "magnetic_order": "none"}, "run_times": {"this_property": ["Our DFT code, r²SCAN single point with Bader charges (20 atoms, 900 k-points): 72 s on 16 vCPUs (Intel Xeon)."]}}